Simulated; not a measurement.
{"formula": "Mn2O3", "space_group": "Pbca", "property": "relaxed structure and ground state", "method": {"name": "PBE", "program": "dft", "in_general": "The crystal is relaxed with density functional theory in a plane-wave PAW code, using PBE, a GGA functional, with spin. DFT starts from a learned potential's guess (PET-MAD or PET-OMat) where that lies near the starting structure, and from the starting structure too where the guess goes far. A few collinear magnetic orders are tried wherever a moment survives, and the relaxation keeps the starting symmetry unless such an order lowers it. All this is at 0 K, for perfectly ordered crystals, without zero-point energy, spin–orbit coupling, a Hubbard U or long-range dispersion forces."}, "caution": "Some of these results are doubtful; see the notes after them.", "values": {"volume_Å3_per_atom": 10.6, "density_g_per_cm3": 4.95, "formation_energy_eV_per_atom": -1.634, "band_gap_eV": 0.31, "least_direct_gap_eV": 0.31, "magnetic_order": "antiferromagnetic", "net_spin_moment_μB_per_formula_unit": 0.0, "largest_atomic_spin_moment_μB": 3.16}, "structure": {"cell": {"a": 9.457, "b": 9.505, "c": 9.436}, "sites": [["Mn", "4a", 0, 0, 0], ["Mn", "4b", 0, 0, 0.5], ["Mn", "8c", 0.0145, 0.2448, 0.2189], ["Mn", "8c", 0.2148, 0.0051, 0.7537], ["Mn", "8c", 0.2384, 0.7151, 0.0108], ["O", "8c", 0.0735, 0.6225, 0.15], ["O", "8c", 0.0826, 0.1249, 0.859], ["O", "8c", 0.1176, 0.6492, 0.42], ["O", "8c", 0.1411, 0.1503, 0.595], ["O", "8c", 0.145, 0.5794, 0.8818], ["O", "8c", 0.1575, 0.0859, 0.1387]], "relaxed_in": "PBE", "starting_structure": "a measured one from the Crystallography Open Database", "before_relaxation": {"space_group": "Pbca", "cell": {"a": 9.405, "b": 9.423, "c": 9.416}, "sites": [["Mn", "4a", 0, 0, 0], ["Mn", "4b", 0, 0, 0.5], ["Mn", "8c", 0.0059, 0.2475, 0.2152], ["Mn", "8c", 0.2147, 0.0013, 0.753], ["Mn", "8c", 0.2456, 0.7149, 0.0046], ["O", "8c", 0.0805, 0.6276, 0.1492], ["O", "8c", 0.0851, 0.1299, 0.8557], ["O", "8c", 0.1241, 0.6469, 0.4196], ["O", "8c", 0.1343, 0.1471, 0.5869], ["O", "8c", 0.1443, 0.5824, 0.8745], ["O", "8c", 0.1503, 0.0847, 0.133]]}}, "measured": ["Measured at an unlisted temperature: a = 9.405 Å, b = 9.423 Å and c = 9.416 Å (Geller, Acta Crystallographica B, 1971; COD 9007520). The relaxed volume is 1.6% larger. In the measured cell, the relaxed fractional coordinates put every atom within 0.11 Å of its measured place."], "notes_on_the_results": {"notes": ["Relaxed Mn₂O₃: space group Pbca, 80 atoms in the primitive cell, 10.60 Å³ per atom, 4.95 g/cm³", "Neighbours: Mn1 and Mn2 have 6 O at 1.92 to 2.15 Å [MnO₆ octahedron, uneven bonds, angles 83 to 97°]. Mn3 has 6 O (5 at 1.89 to 2.16 and 1 at 2.44 Å). Mn4 and Mn5 have 6 O at 1.84 to 2.38 Å. O1, O4 and O6 have 4 Mn at 1.84 to 2.22 Å. O2, O3 and O5 have 4 Mn (3 at 1.92 to 2.03 and 1 at 2.34 to 2.44 Å). The shortest Mn–Mn distance is 3.05 Å.", "Formation energy: −1.634 eV per atom, from α-Mn (space group I-43m, taken as ferrimagnetic, unlike the real metal) and O₂ molecules.", "Magnetism: undecided, since the states that were compared may fill their orbitals differently. The results here are for the one that ends lowest, which is antiferromagnetic, with no net moment. Spins are opposed in all of the Mn2–Mn5 pairs at 3.05 Å and in all of the Mn3–Mn4 pairs at 3.06 Å. The moments within atomic spheres, whose radii are about 0.4 of each atom's shortest bond and so grow with it, are Mn1 ±3.16, Mn2 ±3.06, Mn4 ±2.95, Mn5 ±3.06, Mn3 ±3.07, O5 ±0.05, O6 ±0.07, O1 ±0.03, O4 ±0.05, O3 ±0.05 μB.", "This is the lowest state found from 98 collinear starts. On one structure close to the final one, rougher runs with fewer k-points give the states these energies in meV per Mn, by the share of pairs that are opposed: all of Mn3–Mn5 at 3.03 Å, half of Mn2–Mn5 at 3.07 Å, half of Mn2–Mn4 at 3.55 Å, half of Mn1–Mn3 at 3.62 Å and half of Mn1–Mn4 at 3.65 Å, −56; this order (none of Mn3–Mn5 at 3.03 Å, all of Mn2–Mn5 at 3.07 Å, all of Mn2–Mn4 at 3.55 Å, all of Mn1–Mn3 at 3.62 Å and all of Mn1–Mn4 at 3.65 Å), −53; all of Mn3–Mn5 at 3.03 Å, all of Mn2–Mn5 at 3.07 Å, none of Mn2–Mn4 at 3.55 Å, all of Mn1–Mn3 at 3.62 Å and none of Mn1–Mn4 at 3.65 Å, −53; parallel, 0. With each relaxed and with the full k-points, this state lies 38 meV per Mn below parallel spins. The order that is lowest in the list ends 2.5 meV per Mn above this one. The list leaves out further states, from −52 up. In the list, the state at 0 is a metal.", "This order drops a symmetry axis through the Mn ions, whose partly filled d level can then take a filling of its orbitals that parallel spins may have missed. So its difference from parallel spins may not be a coupling of the spins and isn't counted as one, and the order is in doubt.", "Band gap (PBE): 0.31 eV, direct, at Γ. The valence bands are as high at the zone-boundary point k = (0, 0, 0.5), to within 0.01 eV. Here k is in the reciprocal axes of the conventional cell."], "on_the_method": {"caveats": ["This order drops a symmetry axis through the Mn ions, whose partly filled d level can then take a filling of its orbitals that parallel spins may have missed. So its difference from parallel spins may not be a coupling of the spins and isn't counted as one, and the order is in doubt."]}}, "run_times": {"this_calculation": ["The learned potential PET-OMat, first guess at the structure, which DFT may not use (80 atoms): 12 s on 4 vCPUs (Intel Xeon).", "PBE single point, 114 runs (spin-polarised): from 11 s (80 atoms, 3×3×3 k-mesh, light settings) to 5.2 min (80 atoms, 108 k-points) on 16 vCPUs, summing to 1.9 h.", "PBE relaxation, 18 runs (80 atoms, spin-polarised): from 1.8 min (3×3×3 k-mesh, 8 steps) to 1.7 h (54 k-points, 26 steps) on 16 vCPUs, summing to 3.5 h.", "PBE relaxation (80 atoms, 108 k-points, spin-polarised, 2 steps): 4.1 min on 32 vCPUs (AMD EPYC).", "PBE single point with band energies, 2 runs (80 atoms, 54 k-points, spin-polarised): 78 s (bands at 10 k-points) and 2.3 min (bands at 46 k-points) on 16 vCPUs (AMD EPYC).", "Together these used 89 vCPU-hours."]}}